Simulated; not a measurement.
{"formula": "RuI2Br", "space_group": "Ama2", "property": "orbital make-up of the electronic states", "method": {"name": "r²SCAN+rVV10, with Löwdin's projections of the states", "program": "our DFT code", "known_error": "In our tests on 61 crystals, our DFT code and VASP agreed within 0.05 eV on a centre and 1 point on a share nine times in ten, but another choice of orbitals often changes a share by 10 to 60% of itself, and typically moves a centre by 0.1 eV, or by 0.3 for an early metal's d and 0.7 for a metal's p."}, "notes": ["Our DFT code projects the states on free atoms' orbitals, made orthogonal by Löwdin's method, and our own script averages over energy, so counts and shares are approximate.", "A shell's centre is the mean energy of the middle 80% of its filled states, over all its element's atoms, and its marks are the means around their 10% and 90% points. Its count includes its share of the bonds, so a formally empty shell has one too.", "Energies are from the Fermi level, and states are counted down to −12 eV, or −17 for I 5p and Br 4p. A shell may have gaps between its marks, so its centre is a mean and needn't be a level. Weight in a distant band can pull a mark far out, and the centre too.", "Densities of states are of both spins, and are converged to about 5%, except beside narrow peaks and in dips. Those at the Fermi level are averaged over about 0.1 eV, so beside a steep edge they take in its tail.", "The rest of the states lies in shells that aren't named, such as most elements' outer s, or in no orbital, as between the atoms. Most metals' empty p shells aren't projected on, so their neighbours' counts and shares take in part of that weight.", "These states are calculated without spin–orbit coupling, which would split Br 4p and I 5p.", "The remaining notes are on the crystal's structure and ground state.", "Without a U, r²SCAN+rVV10 can turn an insulating oxide or halide with moments into a metal.", "The magnetic orders were compared without spin–orbit coupling, which is strong on Ru, and can change which is lowest.", "r²SCAN+rVV10 can give a metal moments that are too large, or that the real one lacks, and can choose the wrong order."], "caution": "The crystal's structure or ground state is in some doubt; see the notes after the results.", "structure": {"cell": {"a": 6.306, "b": 6.782, "c": 11.607}, "sites": [["Ru", "4a", 0, 0, 0], ["I", "4b", 0.25, 0.157, 0.1582], ["I", "4b", 0.25, 0.1804, 0.4973], ["Br", "4b", 0.25, 0.1431, 0.849]], "relaxed_in": "r²SCAN+rVV10", "starting_structure": "a calculated one from the Open Quantum Materials Database"}, "values": {"filled_shells": {"Ru 4d": {"electrons_per_atom": 7.0, "centre_eV": -2.32, "lower_mark_eV": -4.7, "upper_mark_eV": -0.4}, "I 5p": {"electrons_per_atom": 5.0, "centre_eV": -2.91, "lower_mark_eV": -4.9, "upper_mark_eV": -0.8}, "Br 4p": {"electrons_per_atom": 5.3, "centre_eV": -3.35, "lower_mark_eV": -5.1, "upper_mark_eV": -1.2}}, "states_at_the_fermi_level_per_eV_per_atom": 0.45, "mean_states_per_eV_per_atom_in_ranges_from_the_fermi_level": {"−1.5 to 0 eV": 1.02, "−0.3 to 0 eV": 0.57, "0 to 0.3 eV": 0.41, "0 to 1.5 eV": 0.38}, "shares_at_the_fermi_level_percent": {"Ru 4d": 59, "I 5p": 32, "Br 4p": 8, "the rest": 1}, "states_at_the_fermi_level_per_eV_per_atom_of_its_element": {"Ru 4d": 1.07, "I 5p": 0.29, "Br 4p": 0.15}}, "ground_state": {"method": "r²SCAN+rVV10", "program": "our DFT code", "energy_above_hull_meV_per_atom": 11, "magnetic_order": "ferromagnetic"}, "notes_on_the_results": {"notes": ["Within 1.5 eV of the Fermi level the density of states, per eV and atom and averaged over about 0.1 eV, is highest (1.34) at −0.45 eV. It stays above half of that from −2.48 to −0.23 eV, which reaches beyond those 1.5 eV. Within 1.5 eV of the Fermi level it is lowest (0.11) at +0.40 eV.", "The remaining notes are on the crystal's structure and ground state.", "A distortion to a lower symmetry shifts atoms by up to 0.06 Å, which is averaged out in the structure that is given."]}, "run_times": {"this_property": ["Our DFT code, r²SCAN+rVV10 single point with density of states (16 atoms, 108 k-points, 726-point k-mesh for the density of states, spin-polarised): 8.2 min on 16 vCPUs (AMD EPYC)."]}}